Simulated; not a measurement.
{"formula": "AgAlP2S6", "space_group": "Fdd2", "property": "point defect", "of": {"defect": "O on S's site", "site": ["S", "16b", 0.0297, 0.265, 0.6643]}, "method": {"name": "r²SCAN supercell at one k-point, searched from several starting structures in PBEsol, corrected for its size, and set against HSE06's band edges", "program": "VASP 6.6.1, with our DFT code for the band edges and the permittivity, and pydefect 0.10.1 for the correction"}, "notes": ["O₂ is taken as no richer than at 1000 K and 1 bar, and all else is at 0 K.", "An electron that might trap itself beside it wasn't sought. Only the nearest neighbours are listed, so longer bonds may be left out. HSE06 often makes so wide a gap too narrow, by a few tenths of an eV or, in the widest, by over 2 eV, so levels may lie further from one edge or both than is given, and one just inside the true gap may be missed. The edges' error also passes into the formation energies of charged states, and of those with a shallow or localised carrier.", "The remaining notes are on the crystal's structure and ground state.", "r²SCAN puts Cu's and Ag's filled d levels too high, so such a compound's gap is typically 0.6 to 1.1 eV too narrow, and can close."], "caution": "Some of these results are doubtful; see the notes after them.", "structure": {"cell": {"a": 7.941, "b": 10.835, "c": 20.786}, "sites": [["Ag", "8a", 0, 0, 0], ["Al", "8a", 0, 0, 0.3304], ["P", "16b", 0.1132, 0.4408, 0.671], ["S", "16b", 0.0054, 0.2762, 0.8421], ["S", "16b", 0.0205, 0.2442, 0.5043], ["S", "16b", 0.0297, 0.265, 0.6643]], "relaxed_in": "r²SCAN", "starting_structure": "a guess, made by putting other elements into another crystal's structure, and relaxing or resizing it with learned potentials"}, "values": {"host_band_gap_eV": 3.16, "stable_charges": [0], "further_charges_may_be_stable": true, "transition_levels": [], "formation_energy_with_fermi_level_at_valence_band_top_eV": {"0": 0.71}, "formation_energy_with_fermi_level_in_mid_gap_eV": 0.71, "growth_for_these_energies": {"favours_the_defect": "most", "chemical_potentials_from_elements_at_0_K_eV": {"O": -3.53, "S": -0.32}, "in_equilibrium_with": ["solid Ag₂PS₃ from the Materials Project", "solid Al₂O₃ from the Materials Project", "solid P₄S₇ from the Materials Project", "solid AlPO₄ from the Materials Project"]}}, "ground_state": {"method": "r²SCAN", "program": "our DFT code", "energy_above_hull_meV_per_atom": 0, "magnetic_order": "none"}, "notes_on_the_results": {"notes": ["Charges from +2 to −2 were calculated, in a supercell of 60 atoms whose images lie 10.8 Å apart. There, at one mean-value k-point, away from Γ, VASP relaxed 18 defect structures with PBEsol, and then, with r²SCAN, the best at each charge that the defect held. A relaxation stops, often at its first step in the second functional, once it is predicted to gain under 4 meV more in the first or 8 meV in the second, and that gain is counted. One that runs out of steps may have up to 50 meV left. The size correction (after Kumagai and Oba) uses a static permittivity of 7.4 to 12.9 by axis. Of three sites it is on the one that is lowest at a charge of 0, by 0.05 and 0.07 eV in PBEsol. Its other charges were started only there, and on another site its levels may differ.", "Aligned by the mean electrostatic potential, HSE06's valence-band top lies 0.50 eV below r²SCAN's, and its conduction-band bottom 0.20 eV above r²SCAN's, whose gap is 2.46 eV with the supercell's settings. Unless it is said below, a deep level stays put while those edges move, so its depth changes by that edge's shift.", "At a charge of 0, it has 1 P at 1.57 Å and 1 Al at 1.89 Å, where S had 1 P at 2.02 Å, and lies 0.7 Å off the site. At a charge of −2, it has 1 P at 1.61 Å and 1 Al at 1.80 Å, where S had 1 P at 2.02 Å, and lies 0.9 Å off the site, and 2 Ag atoms have moved 0.7 to 0.9 Å towards the defect's site. At a charge of +1 the defect has the localised hole. 44% of its orbital is on one Ag, with 42% in all on four S nearby. The Ag's 6 bonds to S, of 2.78 to 2.86 Å, change by between −0.24 and +0.12 Å.", "The following capture's numbers are only for information, and aren't settled, since the energy of one of its two charges isn't. At a charge of −2 the defect can capture a hole from the valence-band top, which frees 2.57 eV. The atoms then move, by 14.2 amu^½ Å in mass-weighted distance, and give 1.02 eV to phonons, so the emission peaks at 1.54 eV. Of that relaxation, 0.14 eV is the correction for the cell's size, mostly for the ions' polarisation beyond it. The motion and its forces are only those within the cell. By the forces that set off that motion, the phonons' mean energy is 32 meV, and so the Huang–Rhys factor is 32. That makes the band 0.43 eV wide at half its height in the cold, and 0.57 eV at 300 K. The two states' parabolas cross 0.58 eV up, which is the classical barrier to capture without light. Any error in HSE06's gap passes into these energies. This capture is at the level (−1/−2), 2.57 eV above the valence-band top and 0.59 eV below the conduction-band bottom. That isn't among the levels above, since the state at a charge of −1 misses being stable by 0.33 eV where it comes nearest. In that state, with one unpaired electron and 83% of the atoms' spin on two P, one S and one O, it has 1 P at 1.59 Å and 1 Al at 1.85 Å, where S had 1 P at 2.02 Å, and lies 0.8 Å off the site.", "At a charge of −2 at least one starting structure didn't settle, or rearranged the whole cell, and is left out.", "At a charge of −2, but for the move of the conduction-band bottom to HSE06's, electrons are bound hardly more deeply than in the perfect crystal, if at all, and may lie on the host. So that charge isn't counted. A hole traps itself beside it by 0.36 eV, and in the perfect crystal by perhaps 0.26 eV, so the defect hardly binds it, and the energy and levels at a charge of +1 aren't counted. Whether a charge more negative than 0 is stable isn't known, since that turns on an energy that this method can't give.", "These numbers aren't settled, and are only for information. With the Fermi level at the valence-band top, the formation energy came out at 0.35 eV at a charge of +1, 3.95 eV at −1 and 6.51 eV at −2. A localised carrier's energy is from an orbital of the distorted cell without it, and moves with its band edge from r²SCAN to HSE06. Counted from the valence-band top, the runs put the level (+1/0) at 0.36 eV and the level (0/−2) at 2.90 eV.", "The remaining notes are on the crystal's structure and ground state.", "Only estimates put some other structures of this formula higher, so one may still be lower. They rest on stored DFT results in our DFT code's r²SCAN+rVV10, shifted by a fit to the scale of our DFT code's r²SCAN. Only the shift depends on structures that a learned potential relaxed."], "on_the_method": {"known_error": "This sort of defect wasn't checked systematically, but donors' levels deeper than 0.1 eV were 0.4 eV from measured ones on average, and anion vacancies' 0.6 eV; formation energies were 0.5 eV off for Schottky and Frenkel pairs, nearly all in halides, and a like calculation of neutral oxygen vacancies was 0.8 eV off."}}, "run_times": {"this_property": ["Our DFT code, r²SCAN single point (20 atoms, 32 k-points): 20 s on 4 vCPUs (Intel Xeon).", "Our DFT code, HSE06 single point with band energies (20 atoms, 32 k-points, bands at 1 k-point): 3.0 min on 16 vCPUs (Intel Xeon).", "Our DFT code, r²SCAN single point with band energies (20 atoms, 63 k-points, bands at 4 k-points): 21 s on 4 vCPUs (Intel Xeon).", "Our DFT code, r²SCAN DFPT Γ-point phonons, permittivity and Born charges with their ground state (20 atoms, 32 k-points, further k-points of its own for the field's response): 69 s on 16 vCPUs (Intel Xeon).", "pydefect, finite-size charge corrections, 32 runs: 2 to 4 s each on 4 vCPUs (AMD EPYC), summing to 95 s.", "Its runs, timed or not, include those on the perfect crystal, and any on an element, but not those behind its hull of competing phases."]}}